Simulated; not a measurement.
{"formula": "V2O5", "space_group": "C2/c", "property": "effective masses", "method": {"name": "r²SCAN without spin–orbit coupling or phonons, as the bare bands' conductivity masses, averaged over each edge's carriers at 300 K", "program": "The DFT code and BoltzTraP2 26.3.1", "known_error": "In our tests against HSE06 with spin–orbit coupling, r²SCAN's mean masses were 8% off for the electrons of 12 semiconductors and 13% off for the holes of nine, which were mostly too light."}, "notes": ["A carrier's mass is the harmonic mean over directions.", "The distance to the next band is the least at one k-point, among the states within 0.1 eV of the edge.", "Coordinates of k are in the reciprocal axes of the conventional cell.", "The remaining notes are on the crystal's structure and ground state.", "A real form can lie above another if it is made at high pressure or temperature. DFT can also misrank two forms, as r²SCAN puts rutile above anatase, and hcp Co above bcc.", "The gap in r²SCAN is typically 20 to 30% too narrow, by our tests."], "values": {"electron_mass_mₑ": 1.4, "electron_masses_by_direction_mₑ": {"at 14° from a": 0.64, "along b": 2.4, "at 14° from the normal to the ab plane": 11}, "electron_density_of_states_mass_mₑ": 3.6, "effective_density_of_conduction_states_at_300_K_per_cm3": 1.7e+20, "conduction_bottom_at": "near k = (0.9, 0, −0.2)", "distance_to_the_next_conduction_band_eV": 0.19, "hole_mass_mₑ": 2.3, "hole_masses_by_direction_mₑ": {"along b": 1.7, "at 27° from a": 2.1, "at 27° from the normal to the ab plane": 4.3}, "hole_density_of_states_mass_mₑ": 3.4, "effective_density_of_valence_states_at_300_K_per_cm3": 1.6e+20, "valence_top_at": "near k = (0.33, 0.02, −0.11)", "distance_to_the_next_valence_band_eV": 0.18}, "structure": {"cell": {"a": 11.847, "b": 4.646, "c": 5.343, "beta": 103.85}, "sites": [["V", "8f", 0.1413, 0.2388, 0.24], ["O", "4e", 0, 0.1147, 0.25], ["O", "8f", 0.1094, 0.4375, 0.982], ["O", "8f", 0.2039, 0.0681, 0.6326]], "relaxed_in": "r²SCAN", "starting_structure": "a calculated one from the Materials Project"}, "ground_state": {"method": "r²SCAN", "program": "dft", "energy_above_hull_meV_per_atom": 47, "magnetic_order": "none"}, "notes_on_the_results": {"notes": ["The remaining notes are on the crystal's structure and ground state.", "The crystal lies 47 meV per atom above another structure of this formula, one from our own calculations in space group P4/nmm."]}, "run_times": {"this_property": ["r²SCAN single point with band energies, 5 runs (14 atoms, 64 k-points): from 5 s (bands at 112 k-points) to 8 s (bands at 320 k-points) on 16 vCPUs (AMD EPYC), summing to 35 s.", "r²SCAN single point with band energies (14 atoms, 64 k-points, bands at 2 k-points): 4 s on 4 vCPUs (AMD EPYC).", "BoltzTraP2, band interpolation and Boltzmann transport (14 atoms, 5 bands, 625 irreducible k-points): 14 s on 4 vCPUs (AMD EPYC).", "Together these used 11 vCPU-minutes."]}}